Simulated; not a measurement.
{"formula": "Ti3Co2Zn3", "space_group": "P-62m", "property": "magnetic moments under pressure", "method": {"name": "r²SCAN, from cells of slightly less and more volume with the shape and atoms relaxed, at 0 K", "program": "dft", "known_error": "In our tests of r²SCAN on three strongly magnetic metals, the net moment's fall with pressure was within 12% of the measured one in two of them, but three times too small in YFe₂, and in 29 crystals whose d ln m/d ln V was 1 or more, another meta-GGA found no magnetic order in half, and typically differed by a factor of two in the rest."}, "notes": ["The remaining notes are on the crystal's structure and ground state.", "r²SCAN puts the magnetic metals Cr, Fe and Co too low in energy beside many of their compounds, so one that has been made can seem unstable, most of all where that element is among its competing phases.", "r²SCAN can give a metal moments that are too large, or that the real one lacks, and can choose the wrong order."], "values": {"log_moment_slope_with_log_volume": 5.03, "hydrostatic_bulk_modulus_GPa": 134}, "structure": {"cell": {"a": 6.656, "c": 2.927}, "sites": [["Ti", "3f", 0.4252, 0, 0], ["Co", "2d", "1/3", "2/3", 0.5], ["Zn", "3g", 0.7732, 0, 0.5]], "relaxed_in": "r²SCAN", "starting_structure": "a calculated one from the Alexandria database"}, "ground_state": {"method": "r²SCAN", "program": "dft", "energy_above_hull_meV_per_atom": 65, "magnetic_order": "antiferromagnetic"}, "notes_on_the_results": {"notes": ["With 2% less and more volume (steps of 0.02 in ln V), and the shape and atoms relaxed, in the same magnetic order, the pressure changes by +2.79 and −2.56 GPa, which is a bulk modulus of 134 GPa. Each 1% of volume changes a by 0.30% and c by 0.40%.", "The integral of the spin density's size, which is 0.25 μB per atom, changes by −10.27% when squeezed and by +9.86% when stretched, so d ln m/d ln V is 5.03."]}, "run_times": {"this_property": ["r²SCAN relaxation in a fixed cell, 5 runs (8 atoms, 1,088 k-points, spin-polarised): from 19 s (1 step) to 36 s (3 steps) on 16 vCPUs (AMD EPYC), summing to 2.6 min."]}}